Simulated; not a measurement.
{"formula": "Pd4Au3In", "space_group": "I4/mmm", "property": "plasma frequency and Fermi velocity", "method": {"name": "r²SCAN", "program": "The DFT code and BoltzTraP2 26.3.1", "known_error": "In our tests on 28 metals, its plasma frequencies missed the measured ones by 13% in the median and were mostly too high, most of all in the magnets Fe and FeSn, at 1.7 and 2.6 times the measured."}, "notes": ["BoltzTraP2 interpolated the bands from 975 irreducible k-points. The sums over the Fermi surface are at 300 K, without spin–orbit coupling. The plasma frequency is Drude's, unscreened. All electrons are taken to have one mean free path λ, which isn't calculated. Correlations that make electrons heavier are left out."], "values": {"plasma_frequency_eV": 4.44, "rms_fermi_velocity_1e5_m_per_s": 8.36, "resistivity_times_mean_free_path_1e-16_ohm_m2": 22.4, "lowest_plasma_frequency_eV": 4.35, "highest_plasma_frequency_eV": 4.62, "resistivity_times_mean_free_path_along_best_axis_1e-16_ohm_m2": 21.4, "resistivity_times_mean_free_path_along_worst_axis_1e-16_ohm_m2": 22.9}, "structure": {"cell": {"a": 4.227, "c": 14.701}, "sites": [["Pd", "8g", 0, 0.5, 0.1237], ["Au", "2a", 0, 0, 0], ["Au", "4e", 0, 0, 0.2491], ["In", "2b", 0, 0, 0.5]], "relaxed_in": "r²SCAN", "starting_structure": "a calculated one from the Alexandria database"}, "ground_state": {"method": "r²SCAN", "program": "dft", "energy_above_hull_meV_per_atom": 0, "magnetic_order": "none"}, "notes_on_the_results": {"notes": ["The plasma frequency is 4.35 eV in the ab plane and 4.62 along c, with a root mean square of 4.44. On their own k-mesh, these sums have 0.18 states per eV and atom at the Fermi level.", "The resistivity times λ is 22.9 × 10⁻¹⁶ Ω m² in the ab plane and 21.4 along c, with a harmonic mean of 22.4."]}, "run_times": {"this_property": ["r²SCAN single point with band energies, 2 runs (8 atoms, 400 k-points): 17 s (bands at 65 k-points) and 24 s (bands at 161 k-points) on 4 vCPUs (AMD EPYC).", "r²SCAN single point with band energies, 5 runs (8 atoms, 400 k-points): from 9 s (bands at 320 k-points) to 20 s (bands at 975 k-points) on 16 vCPUs (AMD EPYC), summing to 73 s.", "BoltzTraP2, band interpolation and Boltzmann transport, 4 runs (8 atoms, 6 bands): from 8 s (65 irreducible k-points) to 17 s (975 irreducible k-points) on 4 vCPUs (AMD EPYC), summing to 54 s.", "Together these used 26 vCPU-minutes."]}}